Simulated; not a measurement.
{"what": "The passage of one Cu atom through monolayer h-BN with a single B vacancy, at 2% biaxial tension.", "series": ["Metals through monolayer h-BN with a single B vacancy, at 2% biaxial tension (the metal changes)", "Cu through monolayer h-BN with a single B vacancy, under biaxial tension (the strain changes)"], "method": "Plane-wave PAW DFT in our DFT code, with a smooth cutoff about 510 eV, Gaussian smearing of 0.01 eV, a dipole correction and a search for lower electronic states at each minimum and top. Structures, and every value that names no other method, are from r²SCAN+rVV10 on Γ alone, at its own lattice constant. The values of HSE06+rVV10, rev-vdW-DF2, RPBE are single points at those structures, and not their own minima or saddles. HSE06's rVV10 has our DFT code's own fitted damping. RPBE has no dispersion. The periodic cell is neutral, with one guest, and the sheet free-standing, with no substrate, metal film or field. Energies are static, with no zero-point or thermal terms, and with collinear spin and no spin–orbit coupling.", "search": "The learned potential PET-MAD-S 1.6 proposed the structures: it dropped the atom on up to ten spots of each face (or of one, where they're alike) and put it at 16 random places in the sheet, all within 2.3 Å of the defect's middle, and relaxed 3 ways through, of which 1 had its minima relaxed in DFT. The minima and tops given here were then relaxed in r²SCAN+rVV10, with every atom free and the cell fixed, the tops by a climbing elastic band. The atom was also dropped into the widest channel in r²SCAN+rVV10 itself. The path is the lowest over all those hops, which may be joined through copies by symmetry. Hops that looked far lower than the highest weren't climbed. No path was tried on which the atom stays behind in place of one of the sheet's, so a lower route may exist.", "lab_check": "The barriers are unchecked, as we found no measured one for a metal's passage through a known opening. Against related measurements, mostly on supported sheets or bulk crystals, r²SCAN+rVV10 missed two of our marks. Taking a top under the free atom's energy plus 0.3 eV as passable, it gave 4 of 5 reported outcomes (3 of them inferred with DFT's help), but not the only one that was blocked, Au at bilayer silica. For K on graphene it gave a binding 46% (0.46 eV) stronger, and a height just over 7% lower, than those on graphite, against marks of 25% and 7%. It met our marks on 6 bond lengths in graphene's holes (1.2% off on average; 4 are EXAFS fits of N-doped carbon powders) and on adatoms' sites and magnetism (5 of 6 right, but not Co's site).", "known_errors": "The search can miss a lower path or minimum. A second one, with other random starts and twice the effort, moved 5 of 58 random cases' barriers by over 0.1 eV: one down by 0.4 eV (53%), and four up by 8 to 14%. Another learned potential led DFT to a barrier over 0.1 eV lower in 2 of 27 (by 4 to 5%), and to such a deeper minimum in 1 of 28 (by 7% of its binding). Cells about twice as large moved 10 barriers by 0.05 eV on average (1.5% of their mean, but 45% of the smallest), and their binding energies by up to 7%, though the cases that depend most on the k-mesh weren't among them. In 4 cases VASP, on the same structures, differed by up to 0.02 eV in the barrier (at most 8%) and up to 0.13 eV in the binding energy (29% of that one).", "definitions": "A minimum counts if the guest has pulled none of the sheet's atoms from its place and lies within 3.1 Å of the defect's axis, or else only where no other was found. A landing is the lowest such one that an atom dropped from that side relaxed into, which can lie within the sheet, or at which the proposed paths stopped at over 0.5 Å from the middle on that side, if the way from there has the same top. A barrier is the path's top over that landing, so it leaves out the energy to get away again afterwards. The binding energy is the free atom's and the empty sheet's, less that of the deepest minimum that counts, which needn't lie on the path. A height is over the sheet's middle plane, as that lies about the atom. The solid metal is fcc Cu.", "empty_sheet": {"cell": "N36B35", "unstrained_lattice_constant_A": 2.499, "faces_are_alike": true, "widest_straight_channel_radius_to_the_nuclei_A": 1.67, "buckling_A": 0.0, "cell_moment_muB": {"r²SCAN+rVV10": 1.0, "HSE06+rVV10": 1.0, "rev-vdW-DF2": 1.0, "RPBE": 1.0}, "highest_filled_and_lowest_empty_level_from_the_upper_vacuum_eV": {"r²SCAN+rVV10": [-6.12, -4.8], "HSE06+rVV10": [-6.67, -4.45]}, "about": "This is the lowest form that was found from starts near the plain cut. One whose atoms have hopped to other sites could be lower.", "largest_move_as_the_opening_relaxed_A": 0.23}, "free_atom_moment_muB": {"r²SCAN+rVV10": 1.0, "HSE06+rVV10": 1.0, "rev-vdW-DF2": 1.0, "RPBE": 1.0}, "outcome": "In r²SCAN+rVV10 the opening holds the atom 6.0 eV more tightly than the perfect sheet does, so getting away costs more than passing.", "energies": {"barrier_from_above_eV": {"r²SCAN+rVV10": 0.66, "HSE06+rVV10": 0.64, "rev-vdW-DF2": 0.65, "RPBE": 0.76}, "binding_energy_eV": {"r²SCAN+rVV10": 6.67, "HSE06+rVV10": 6.17, "rev-vdW-DF2": 6.24, "RPBE": 5.46}, "top_over_the_free_atom_eV": {"r²SCAN+rVV10": -6.01, "HSE06+rVV10": -5.53, "rev-vdW-DF2": -5.59, "RPBE": -4.7}, "deepest_minimum_over_the_solid_metal_eV": {"r²SCAN+rVV10": -2.53}, "top_over_the_solid_metal_eV": {"r²SCAN+rVV10": -1.88}, "deepest_minimum_over_an_adatom_on_the_perfect_sheet_eV": {"r²SCAN+rVV10": -6.05, "HSE06+rVV10": -5.88, "rev-vdW-DF2": -5.85, "RPBE": -5.55}, "top_over_an_adatom_on_the_perfect_sheet_eV": {"r²SCAN+rVV10": -5.39, "HSE06+rVV10": -5.24, "rev-vdW-DF2": -5.21, "RPBE": -4.79}}, "agreement": {"barrier_from_above": "The 4 functionals span 0.12 eV (18% of r²SCAN+rVV10's value), and agree on the sign.", "binding_energy": "The 4 functionals span 1.21 eV (18% of r²SCAN+rVV10's value), and agree on the sign.", "top_over_the_free_atom": "The 4 functionals span 1.31 eV (22% of r²SCAN+rVV10's value), and agree on the sign."}, "rates": {"about": "log₁₀ of the passages a second of an atom at the upper landing, by Arrhenius's law with an assumed, and not calculated, attempt frequency of 10¹³ per second. It leaves out getting away on the far side, and the atom's leaving by easier ways.", "at_100_C": {"r²SCAN+rVV10": 4.1, "HSE06+rVV10": 4.4, "rev-vdW-DF2": 4.2, "RPBE": 2.7, "spread_in_decades": 1.6}, "at_400_C": {"r²SCAN+rVV10": 8.1, "HSE06+rVV10": 8.2, "rev-vdW-DF2": 8.1, "RPBE": 7.3, "spread_in_decades": 0.9}}, "landing_from_above": {"height_A": 0.8, "nearest_neighbours_A": {"N": [1.81, 1.81, 1.81]}, "guest_hirshfeld_moment_muB": 0.83, "guest_bader_charge_e": 1.04, "largest_move_of_a_sheet_atom_A": 0.31, "cell_moment_muB": {"r²SCAN+rVV10": 2.0, "HSE06+rVV10": 2.0, "rev-vdW-DF2": 2.0, "RPBE": 2.0}, "highest_filled_and_lowest_empty_level_from_the_upper_vacuum_eV": {"r²SCAN+rVV10": [-5.92, -4.47], "HSE06+rVV10": [-6.46, -4.07]}}, "top_of_the_path": {"height_A": 0.0, "nearest_neighbours_A": {"N": [1.75, 1.76, 1.76]}, "guest_hirshfeld_moment_muB": 0.82, "guest_bader_charge_e": 1.03, "largest_move_of_a_sheet_atom_A": 0.27, "cell_moment_muB": {"r²SCAN+rVV10": 2.0, "HSE06+rVV10": 2.0, "rev-vdW-DF2": 2.0, "RPBE": 2.0}, "highest_filled_and_lowest_empty_level_from_the_upper_vacuum_eV": {"r²SCAN+rVV10": [-5.97, -5.02], "HSE06+rVV10": [-6.58, -4.65]}, "energy_of_bending_the_sheet_alone_eV": 0.3}, "path": {"about": "From above to below, in r²SCAN+rVV10. Energies count from the landing from above, and the images' include the smearing's entropy.", "steps": [{"minimum_eV": 0.0, "height_A": 0.8, "nearest_neighbours_A": {"N": [1.81, 1.81, 1.81]}}, {"hop": "climbed", "top_eV": 0.66, "images_height_A": [0.8, 0.68, 0.0, -0.68, -0.8], "images_eV": [0.0, 0.08, 0.66, 0.09, 0.0], "images_cell_moment_muB": [2.0, 2.0, 2.0, 2.0, 2.0]}, {"minimum_eV": 0.0, "height_A": -0.8, "nearest_neighbours_A": {"N": [1.81, 1.81, 1.81]}}], "crosses_this_far_from_the_axis_A": 0.0}, "structures": {"about": "Cartesian positions in Å, from r²SCAN+rVV10, of the guest and of 24 of the sheet's atoms about its way.", "cell": [[15.296, 0.0, 0.0], [-7.648, 13.247, 0.0], [0.0, 0.0, 14.0]], "empty": ["N 1.46 -0.86 0.00", "B -1.32 2.24 0.00", "N -0.01 1.70 0.00", "N -1.29 3.72 0.00", "B 1.28 -2.26 0.00", "N 2.58 -2.98 0.00", "B 2.58 0.01 0.00", "N 3.86 -0.75 0.00", "B 1.30 2.23 0.00", "N 2.56 1.48 0.00", "B 0.00 4.44 0.00", "N 1.28 3.71 0.00", "B 3.84 -2.22 0.00", "B 3.83 2.21 0.00", "N -3.85 -0.74 0.00", "B -3.83 -2.21 0.00", "N -2.57 -2.96 0.00", "B -2.58 0.03 0.00", "N -1.45 -0.84 0.00", "B -3.84 2.22 0.00", "N -2.57 1.49 0.00", "B 0.00 -4.44 0.00", "B -1.27 -2.25 0.00", "N 0.00 -2.97 0.00"], "landing_from_above": ["Cu 0.00 0.00 0.96", "N 1.46 -0.84 0.31", "B -1.30 2.27 0.12", "N 0.00 1.69 0.31", "N -1.29 3.73 0.00", "B 1.31 -2.26 0.12", "N 2.58 -2.98 0.00", "B 2.61 -0.01 0.12", "N 3.87 -0.74 0.00", "B 1.30 2.27 0.12", "N 2.56 1.48 0.08", "B 0.00 4.44 -0.01", "N 1.29 3.73 0.00", "B 3.85 -2.22 -0.01", "B 3.83 2.21 0.01", "N -3.87 -0.74 0.00", "B -3.85 -2.22 -0.01", "N -2.58 -2.98 0.00", "B -2.61 -0.01 0.12", "N -1.46 -0.84 0.31", "B -3.83 2.21 0.01", "N -2.56 1.48 0.08", "B 0.00 -4.42 0.01", "B -1.31 -2.26 0.12", "N 0.00 -2.96 0.08"], "top_of_the_path": ["Cu 0.00 0.01 -0.01", "N 1.51 -0.87 -0.18", "B -1.31 2.29 0.11", "N 0.00 1.75 0.27", "N -1.30 3.75 0.04", "B 1.33 -2.28 -0.09", "N 2.60 -3.00 -0.03", "B 2.64 -0.01 -0.06", "N 3.90 -0.75 -0.01", "B 1.31 2.29 0.10", "N 2.56 1.48 0.02", "B 0.00 4.45 0.03", "N 1.30 3.75 0.03", "B 3.86 -2.23 -0.02", "B 3.84 2.22 0.01", "N -3.90 -0.75 0.00", "B -3.86 -2.23 -0.01", "N -2.60 -3.00 -0.03", "B -2.64 -0.01 -0.03", "N -1.51 -0.87 -0.12", "B -3.84 2.22 0.02", "N -2.56 1.48 0.04", "B 0.00 -4.43 -0.03", "B -1.33 -2.28 -0.07", "N 0.00 -2.96 -0.07"]}, "run_times": ["relaxation with r²SCAN+rVV10 in our DFT code (2 atoms): 4 s on 8 vCPUs (AMD EPYC).", "starting structures, relaxed by the learned potential PET-MAD-S 1.6 (71 atoms): 70 s on 4 vCPUs (AMD EPYC).", "r²SCAN+rVV10 relaxations in our DFT code, with searches for lower electronic states, 18 runs (71 to 72 atoms): 91 to 482 s each on 16 vCPUs (AMD EPYC, Intel Xeon).", "a search for resting places and paths, by the learned potential PET-MAD-S 1.6 (72 atoms): 247 s on 8 vCPUs (AMD EPYC).", "r²SCAN+rVV10 climbing elastic band in our DFT code, with a search for lower electronic states at its top (72 atoms): 680 s on 16 vCPUs (AMD EPYC).", "single points in our DFT code, with searches for lower electronic states, by r²SCAN+rVV10, rev-vdW-DF2, RPBE, 4 runs (1 to 72 atoms): 37 to 239 s each on 16 vCPUs (AMD EPYC, Intel Xeon).", "HSE06+rVV10 single point in our DFT code, started from r²SCAN+rVV10's, with searches for lower electronic states, 4 runs (1 to 72 atoms): 18 to 35 s each on one H200.", "single points in our DFT code, with searches for lower electronic states, by r²SCAN+rVV10 (71 atoms): 85 s on 16 vCPUs (AMD EPYC).", "r²SCAN+rVV10 relaxation of the solid metal in our DFT code (1 atoms): 9 s on 8 vCPUs (AMD EPYC)."]}